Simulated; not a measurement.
{"property": "energy of a planar fault in a random alloy", "host": "Ag", "host_structure": "fcc", "alloy": "Ag(1−x)Au(x) at x = 0.75", "fault": "intrinsic stacking fault on (1 1 1)", "series": ["The intrinsic stacking fault on (1 1 1) in fcc Ag(1−x)Au(x)"], "definition": "The energy is the excess over the same cell before it slips, for each unit of area. It's the mean over six planes, each slipped in turn, with no atoms changing places, and so with no segregation. The alloy is taken as random, in the host's structure, and needn't be stable so.", "method": "r²SCAN in our DFT code, with plane waves and PAW, in a leaning periodic cell of 72 atoms with no vacuum, and one fault in its 14 Å. The cell is a special quasirandom one of our own making, with as many guests in each plane, annealed so that their pairs, and the changes in those on slipping, are near a random alloy's. Its volume and atoms were relaxed. After each slip the atoms and the cell's height relaxed again. The plane waves faded out smoothly about a cutoff of 420 eV, with Gaussian smearing of 0.2 eV, and energies are taken to zero width. It was relaxed on 3×3×2 k-points, and its energy is on 6×6×4. Our DFT code's search for lower electronic states ran on each final structure, on the coarser mesh, and included magnetic ones. PBEsol and RPBE repeated every slip as single points on r²SCAN's structures, at 330 and 330 eV. The structures were scaled by 0.988 for PBEsol and 1.026 for RPBE, which brings the pure host to that functional's own volume. As one of a random few per cent, r²SCAN's single points were repeated in VASP 6.6.1, at 520 eV and from our DFT code's moments, on the coarser mesh and with our DFT code's change to the finer one added. There is no spin–orbit coupling, and no vibration or temperature. r²SCAN took 3 such cells, from different seeds, and the energy is their mean. The other methods took the first alone, and add r²SCAN's change from that to the mean. The details below are the first's.", "known_errors": "The changes from the pure host missed their check against six measured alloys, of Cu, Ag, Ni and Ge. All fell, as measured, but five fell too far, and the median error was 91% (19 mJ/m²). In Cu that can take the energy below zero, where the measured ones stay positive. The one semiconductor was GeSi, whose measured change is within its own error. Real alloys needn't be random. Denser k-meshes moved three metallic alloys' energies by about 2 mJ/m² or less, which is up to a third of a small one. Six pure metals in this short cell were within 3 mJ/m² of their own records, which is 16% for Ag. Dilute cells from different seeds can be alike, and then understate the error. ", "fault_energy_mJ_per_m2": {"r2SCAN": 29.7, "PBEsol": 27.2, "RPBE": 28.4, "r2SCAN in VASP": 28.9}, "agreement": "The methods agree on the sign. They span 2.5, or 9% of their mean size.", "by_cell_r2SCAN_mJ_per_m2": [29.0, 30.0, 30.1], "by_slip_mJ_per_m2": {"r2SCAN": [27.9, 29.6, 26.9, 43.3, 22.9, 23.1], "PBEsol": [25.8, 27.0, 25.0, 37.1, 21.7, 22.4], "RPBE": [27.0, 27.8, 25.8, 38.2, 23.3, 24.0], "r2SCAN in VASP": [27.2, 29.0, 26.1, 42.6, 22.1, 22.2]}, "standard_deviation_of_single_slips_r2SCAN_mJ_per_m2": 7.5, "at_the_fault_r2SCAN": {"on_the_coarser_mesh_mJ_per_m2": 53.8, "expansion_along_the_normal_ang": 0.04, "bonds_across_a_plane": {"Ag–Ag": {"count": 2.2, "mean_ang": 2.925}, "Ag–Au": {"count": 13.7, "mean_ang": 2.923}, "Au–Au": {"count": 20.2, "mean_ang": 2.933}}}, "before_the_slip_r2SCAN": {"a_ang": 4.119, "a_over_the_host's": 1.0033, "bonds_in_the_cell": {"Ag–Ag": {"count": 26.0, "mean_ang": 2.912}, "Ag–Au": {"count": 164.0, "mean_ang": 2.908}, "Au–Au": {"count": 242.0, "mean_ang": 2.915}}, "mean_bader_charges_e": {"Au": -0.08, "Ag": 0.24}, "cell_ang": [[8.737, -5.044, 0.0], [0.0, 10.088, 0.0], [0.0, 0.0, 14.267]], "atoms_ang": ["Au 1.448 0.843 1.185", "Ag 2.915 3.367 1.191", "Au 4.358 0.841 1.186", "Au 5.819 3.382 1.174", "Au 7.286 0.830 1.184", "Au -0.004 8.406 1.193", "Ag 1.454 5.882 1.191", "Ag 2.906 -1.681 1.185", "Au 4.357 5.900 1.181", "Au 5.824 -1.680 1.204", "Au 7.281 -4.186 1.198", "Au 0.009 3.362 1.194", "Au 2.915 1.667 3.567", "Au 4.369 4.204 3.562", "Au 5.824 1.674 3.571", "Au 7.264 4.207 3.571", "Au -0.010 6.711 3.569", "Au 1.439 -0.850 3.565", "Au 2.912 6.722 3.557", "Au 4.369 -0.844 3.570", "Ag 5.824 -3.350 3.573", "Ag 7.289 -0.838 3.566", "Ag 0.001 1.684 3.568", "Au 1.469 4.194 3.559", "Au -0.015 0.010 5.950", "Au 1.460 2.513 5.945", "Au 2.911 -0.003 5.949", "Ag 4.370 2.508 5.943", "Ag 5.831 -0.007 5.947", "Ag 7.278 2.516 5.940", "Au -0.010 5.042 5.944", "Au 1.444 7.559 5.951", "Au 2.920 5.028 5.954", "Au 4.379 -2.519 5.938", "Au 5.831 5.041 5.939", "Au 7.286 -2.505 5.937", "Ag 1.458 0.842 8.320", "Au 2.901 3.348 8.327", "Au 4.382 0.836 8.317", "Au 5.835 3.340 8.306", "Ag 7.283 0.841 8.317", "Au -0.002 8.416 8.333", "Au 1.440 5.881 8.325", "Au 2.924 -1.674 8.314", "Au 4.373 5.868 8.318", "Au 5.845 -1.685 8.339", "Au 7.293 -4.204 8.340", "Ag -0.006 3.363 8.316", "Au 2.894 1.697 10.700", "Au 4.366 4.202 10.703", "Au 5.837 1.684 10.697", "Ag 7.292 4.200 10.704", "Au 0.000 6.725 10.698", "Au 1.459 -0.821 10.701", "Au 2.916 6.727 10.694", "Au 4.379 -0.834 10.703", "Au 5.851 -3.374 10.710", "Ag 7.276 -0.844 10.702", "Ag -0.003 1.679 10.699", "Au 1.427 4.200 10.694", "Ag 0.001 0.000 13.080", "Au 1.444 2.535 13.075", "Au 2.901 0.018 13.079", "Au 4.366 2.545 13.087", "Au 5.823 -0.007 13.077", "Au 7.294 2.522 13.070", "Au 0.004 5.033 13.074", "Au 1.459 7.571 13.092", "Ag 2.909 5.056 13.080", "Au 4.362 -2.519 13.074", "Au 5.838 5.054 13.066", "Ag 7.278 -2.526 13.083"]}, "run_times": ["r²SCAN relaxation of the perfect crystal, in our DFT code (1 atoms): 11 s on 8 vCPUs (AMD EPYC).", "r²SCAN relaxation and single point of the perfect alloy, in our DFT code, 3 runs (72 atoms): 692 to 951 s each on 16 vCPUs (AMD EPYC).", "r²SCAN relaxation and single point of the alloy, slipped on one plane, in our DFT code, 18 runs (72 atoms): 634 to 4,503 s each on 16 vCPUs (AMD EPYC, Intel Xeon).", "PBEsol search for the perfect crystal's volume, in our DFT code (1 atoms): 5 s on 8 vCPUs (AMD EPYC).", "PBEsol single points on r²SCAN's structures, in our DFT code, 7 runs (72 atoms): 255 to 616 s each on 16 vCPUs (AMD EPYC, AMD EPYC 9755, Intel Xeon).", "RPBE search for the perfect crystal's volume, in our DFT code (1 atoms): 6 s on 8 vCPUs (AMD EPYC).", "RPBE single points on r²SCAN's structures, in our DFT code, 7 runs (72 atoms): 178 to 782 s each on 16 vCPUs (AMD EPYC, AMD EPYC 9755, AMD EPYC 9R45, Intel Xeon, Intel Xeon 6975P-C)."]}